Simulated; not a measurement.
{"formula": "CuHg2GaTe4", "space_group": "I-4", "property": "a calculation that gave no result", "of": {"calculation": "an absorption spectrum with spin–orbit coupling", "settings": {"gap": "HSE06", "wavelength": 589, "thickness": 500}}, "method": {"name": "an absorption spectrum with spin–orbit coupling, for the crystal as relaxed in r²SCAN+rVV10", "program": "dft"}, "notes": ["The remaining notes are on the crystal's structure and ground state.", "The ground state's two gaps alone don't show whether spin–orbit coupling has inverted the bands.", "r²SCAN+rVV10 puts Cu's and Ag's filled d levels too high, so such a compound's gap is typically 0.6 to 1.1 eV too narrow, and can close."], "structure": {"cell": {"a": 6.289, "c": 12.348}, "sites": [["Cu", "2a", 0, 0, 0], ["Hg", "2b", 0, 0, 0.5], ["Hg", "2c", 0, 0.5, 0.25], ["Ga", "2d", 0, 0.5, 0.75], ["Te", "8g", 0.2179, 0.2454, 0.8784]], "relaxed_in": "r²SCAN+rVV10", "starting_structure": "a calculated one from the Alexandria database"}, "ground_state": {"method": "r²SCAN+rVV10", "program": "dft", "energy_above_hull_meV_per_atom": 0, "magnetic_order": "none"}, "notes_on_the_results": {"notes": ["With spin–orbit coupling r²SCAN's bands have no gap, against 0.10 eV without it, and a metal's spectrum with the coupling hasn't been set up here."]}, "run_times": {"this_calculation": ["r²SCAN single point, 2 runs (8 atoms): 8 s (36 k-points) and 31 s (432 k-points) on 4 vCPUs (AMD EPYC).", "r²SCAN single point with band energies (8 atoms, 200 k-points, bands at 144 k-points): 20 s on 16 vCPUs (AMD EPYC).", "r²SCAN single point with band energies, 3 runs (8 atoms, 200 k-points): from 20 s (bands at 8 k-points) to 22 s (bands at 1 k-point) on 4 vCPUs (AMD EPYC), summing to 63 s.", "r²SCAN+SOC single point with band energies (8 atoms, 128 k-points, with a search for the band edges over many further k-points): 54 s on 16 vCPUs (AMD EPYC).", "Together these used 27 vCPU-minutes."]}}